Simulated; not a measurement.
{"formula": "PrFeGe3", "space_group": "I4mm", "property": "optical response and colour of a metal", "method": {"name": "r²SCAN", "program": "our DFT code", "known_error": "In our tests on 21 metals, its reflectance near 633 nm missed the measured one by 4 percentage points in the median, but by 19 to 28 in copper, TiN and AuAl₂, and in an earlier test by 38 in VN."}, "notes": ["The spectrum is that of independent particles, without local fields or spin–orbit coupling. The free electrons' damping isn't calculated, but taken as 0.1 eV. The transitions between bands are smeared by 0.1 eV, and their lifetimes, which would smooth peaks and dips, are left out.", "A reflectance is a flat surface's at normal incidence, and the colour is that of its mirror reflection in daylight. They and ε are means over polarisations. The film is free-standing and has that mean ε, and the sunlight is AM1.5G. The sphere is far smaller than the wavelength, and a value for a range is a mean over photon energy.", "These are the figures of the magnetic order that is given, and can change much with that order. The plasma energy and colour can be far off if the moments are false. The 4f electrons of Pr are held in the core, so every transition from or to them is missing.", "The lowest plasmon is taken as the first energy at which ε₁ rises through zero with an ε₂ under 2, or under 5 if that zero is sharp. The strongest peak of energy loss can lie far higher. Over 8 eV ε₁ often grazes zero, so the plasmon can be many eV wide, and another zero could have counted. Its energy hasn't been tested against measurement.", "The remaining notes are on the crystal's structure and ground state.", "Pr is calculated as trivalent, with its 4f electrons held in the core, so their moment and levels are left out. Its PAW file is pslibrary's, regenerated with an added f projector that was set by agreement with VASP.", "r²SCAN puts the magnetic metals Cr, Fe and Co too low in energy beside many of their compounds, so one that has been made can seem unstable, most of all where that element is among its competing phases.", "r²SCAN can give a metal moments that are too large, or that the real one lacks, and can choose the wrong order."], "caution": "The crystal's structure or ground state is in some doubt; see the notes after the results.", "structure": {"cell": {"a": 4.368, "c": 9.894}, "sites": [["Pr", "2a", 0, 0, 0], ["Fe", "2a", 0, 0, 0.3301], ["Ge", "2a", 0, 0, 0.5616], ["Ge", "4b", 0, 0.5, 0.2413]], "relaxed_in": "r²SCAN", "starting_structure": "a calculated one from the Materials Project"}, "values": {"unscreened_plasma_energy_of_free_electrons_eV": 3.25, "polarisation_of_plasmon_and_onset": "none, as they are those of the mean ε", "lowest_plasmon_eV": 15.97, "interband_onset_eV": null, "reflectance_percent": {"450 nm": 54, "550 nm": 54, "633 nm": 55, "650 nm": 55}, "permittivity_at_633_nm": {"ε1": 5.5, "ε2": 27}, "interband_ε2": {"0.5 eV": 36, "0.75 eV": 35, "1 eV": 29, "1.25 eV": 34, "1.5 eV": 31, "2 eV": 26, "3 eV": 18, "5 eV": 12}, "colour_CIELAB": {"L*": 79, "a*": 0, "b*": 1, "C*": 1}, "sunlight_absorbed_by_an_opaque_piece_percent": 44, "daylight_through_a_10_nm_film_percent": 18, "width_of_hyperbolic_range_eV": 0.0, "absorption_of_a_small_sphere_in_water_um2_per_um3": {"400 to 700 nm": 11, "700 to 1350 nm": 3.8}, "mean_interband_ε2_from_800_to_2500_nm": 33}, "ground_state": {"method": "r²SCAN", "program": "our DFT code", "energy_above_hull_meV_per_atom": 56, "magnetic_order_without_4f_moments": "ferromagnetic"}, "notes_on_the_results": {"notes": ["The free electrons' plasma energy is 3.25 eV (3.2 across c and 3.3 along c). The mean ε₁ first rises through zero at 0.49 eV, but with an ε₂ of 44 that is too damped to count as a plasmon. The lowest zero that is sharp, or has little loss, is the plasmon at 15.97 eV.", "Up to 8 eV, the mean ε₂ of the transitions between bands has a local peak of 34 at 1.3 eV. It is already over 1 at 0.3 eV, the lowest energy that is looked at, so no onset is given. A clear window, in which it stays under 1 just above the plasmon, is looked for only where the plasmon lies under 5 eV.", "At 633 nm, depending on the polarisation, it reflects 57% across c and 52% along c, a contrast of 5 points.", "The absorption of a small sphere of it in water has no strong, clear peak between 0.5 and 5 eV, but rises to 46 μm² per μm³ by 5 eV. The sphere's plasmon needs ε₁ near −3.5 and a small ε₂.", "From 2.62 eV to 3.56 eV, ε₁ is negative for one polarisation and positive for another. But to count as hyperbolic it has to be larger in size than ε₂ in both, and no such range is 0.05 eV wide. Within that stretch it comes nearest at 3.28 eV, where ε is 2.9 + 18i across c and −2.5 + 15i along c.", "The remaining notes are on the crystal's structure and ground state.", "Learned potentials relaxed some other structures of this formula and put them higher, and DFT didn't calculate them, so one may still be lower."]}, "run_times": {"this_property": ["Our DFT code, r²SCAN single point with independent-particle optics (5 atoms, 1,024 k-points, 39 empty bands, spin-polarised): 9.8 min on 4 vCPUs (AMD EPYC)."]}}